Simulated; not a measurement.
{"formula": "MgHgSn2P4", "space_group": "I-4", "property": "point defect", "of": {"defect": "Al on Mg's site"}, "method": {"name": "HSE06 supercell at one k-point, with the atoms held where r²SCAN+rVV10 left them after a search in PBEsol, and corrected for its size", "program": "VASP 6.6.1, with our DFT code for the band gap and the permittivities, and pydefect 0.10.1 for the correction"}, "notes": ["Charges from +1 to −1 were calculated, in a supercell of 48 atoms whose images lie 10.9 Å apart. There, at one mean-value k-point, away from Γ, VASP relaxed eleven defect structures with PBEsol, and then, with r²SCAN+rVV10, the best at each charge that the defect held. A relaxation stops, often at its first step in the second functional, once it is predicted to gain under 4 meV more in the first or 8 meV in the second, and that gain is counted. One that runs out of steps may have up to 50 meV left. The size correction (after Kumagai and Oba) uses a static permittivity of 13.6 to 13.9 by axis.", "Only the nearest neighbours are listed, so longer bonds may be left out.", "A shallow level's depth isn't the hybrid's own, since the model takes its mass and permittivity from the study in r²SCAN.", "The remaining notes are on the crystal's structure and ground state.", "Without spin–orbit coupling, a narrow gap in r²SCAN+rVV10 of a compound of Sb, Te, Hg or Tl can be too wide as well as too narrow."], "caution": "Some of these results are doubtful; see the notes after them.", "values": {"host_band_gap_eV": 1.35, "stable_charges": [1, 0], "transition_levels": [{"charges": "+1/0", "above_valence_band_eV": 1.35, "below_conduction_band_eV": 0.0, "kind": "shallow donor"}]}, "structure": {"cell": {"a": 5.889, "c": 11.505}, "sites": [["Mg", "2a", 0, 0, 0], ["Hg", "2c", 0, 0.5, 0.25], ["Sn", "2b", 0, 0, 0.5], ["Sn", "2d", 0, 0.5, 0.75], ["P", "8g", 0.2457, 0.2527, 0.6237]], "relaxed_in": "r²SCAN+rVV10", "starting_structure": "a calculated one from the Open Quantum Materials Database"}, "ground_state": {"method": "r²SCAN+rVV10", "program": "our DFT code", "energy_above_hull_meV_per_atom": 43, "magnetic_order": "none"}, "notes_on_the_results": {"notes": ["VASP then ran HSE06 on two of the defect's structures and on the perfect cell, with the atoms held. Those are the states that were stable in r²SCAN or might become so, and the hybrid hasn't tested any other charge. The valence-band top is the perfect cell's highest level, moved by r²SCAN's step from its k-point to the true top, and the gap of 1.3 eV is HSE06's by our DFT code. These values leave out spin–orbit coupling, which narrows the ground state's gap by 0.02 eV.", "As the Fermi level rises through the gap, the defect's charge goes from +1 to 0. (+1/0) is shallow: no deeper state of its electron was found, and a hydrogen-like model with a calculated band mass of 0.11 free-electron masses binds it by under 0.01 eV. No negative state was found to be stable in the gap.", "Counting from the valence-band top, the study from r²SCAN+rVV10's energies, in the same gap, has (+1/0) shallow, under 0.01 eV from the conduction-band bottom by a hydrogen-like model.", "At a charge of +1, it has 4 P at 2.41 Å, where Mg had 4 P at 2.53 Å.", "At a charge of −1 the extra electrons spread widely from each of the search's usual starting structures that settled in PBEsol, whose conduction band lies too low. So four distorted starting structures were relaxed again at a k-point where that band lies 0.29 eV higher. The lowest structure that kept those electrons localised wasn't the best at that charge back at the usual k-point. A DX centre isn't ruled out."], "on_the_method": {"known_error": "Twenty donors' levels were 0.13 eV from measured ones on average, but the eight deeper than 0.1 eV were 0.3 off and the worst 1.2."}}, "run_times": {"this_property": ["Our DFT code, r²SCAN single point, 2 runs (8 atoms): 6 s (4×4×4 k-mesh) and 10 s (200 k-points) on 4 vCPUs (AMD EPYC).", "Our DFT code, r²SCAN single point with band energies, 2 runs (8 atoms, 4×4×4 k-mesh): 6 s (bands at 18 k-points) and 11 s (bands at 62 k-points) on 4 vCPUs (AMD EPYC).", "Our DFT code, HSE06 single point with band energies (8 atoms, 75 k-points, bands at 2 k-points): 27 s on 16 vCPUs (AMD EPYC 9R45).", "Our DFT code, r²SCAN single point with band energies (8 atoms, 5×5×5 k-mesh, bands at 4 k-points): 28 s on 4 vCPUs (AMD EPYC 7R43).", "Our DFT code, r²SCAN DFPT Γ-point phonons, permittivity and Born charges with their ground state (8 atoms, 128 k-points, 9×9×9 k-mesh for the density and further k-points of its own for the field's response): 85 s on 16 vCPUs (Intel Xeon).", "pydefect, finite-size charge corrections, 13 runs: 2 to 3 s each on 4 vCPUs (AMD EPYC), summing to 29 s.", "Its runs, timed or not, include those on the perfect crystal, and the semilocal search for the defect's structures."]}}